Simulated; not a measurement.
{"formula": "HBr", "space_group": "Cmc2_1", "property": "relaxed structure and formation energy", "method": {"name": "r²SCAN+rVV10", "program": "dft", "known_error": "On molecular and organic crystals with hydrogen in our tests, none with a Hubbard U, it put 14 formation energies 0.1 eV per atom below their measured enthalpies, and made volumes 5% too small, on average. Its competing phases and elements may have used any of our builds. Put on one zero, their energies agreed within 0.13 meV per atom in nine of ten, but about one magnetic run in fifty ended in another state."}, "notes": ["The hull is built from a list of measured and predicted phases of these elements, in the same method. Most of those were relaxed by a learned potential and then loosely by DFT, which in a few left the potential's cell as it was.", "The formation energy leaves out zero-point energy, which matters with so much hydrogen.", "The cohesive energy is relative to free atoms, and not to free molecules.", "In a crystal of molecules, the gap in r²SCAN+rVV10 was typically 35 to 45% narrower than by G₀W₀ in our tests."], "caution": "Some of these results are doubtful; see the notes after them.", "values": {"formation_energy_eV_per_atom": -0.264, "energy_above_hull_meV_per_atom": 0, "cohesive_energy_eV_per_atom": 2.17, "band_gap_eV": 5.15, "gap_is_direct": true, "least_direct_gap_eV": 5.15, "density_g_per_cm3": 3.13, "volume_Å3_per_atom": 21.49, "magnetic_order": "none", "dimensions_of_bonding": 0, "is_polar": true, "nearest_neighbours_Å": {"H–Br": 1.45}, "neighbours": {"H": "1 Br at 1.45 Å, facing 1 Br at 2.35 Å (Br–H···Br 179°)", "Br": "1 H at 1.45 Å"}, "lowest_mixture_of_other_formulas": [{"formula": "(HBr)(Br2)", "space_group": "P-1", "share_of_atoms": 0.667, "formation_energy_eV_per_atom": -0.125, "structure_is_by_analogy": true}, {"formula": "H2", "space_group": "I4/mmm", "share_of_atoms": 0.333, "formation_energy_eV_per_atom": -0.004, "structure_is_from": "the Materials Project"}], "energy_above_that_mixture_meV_per_atom": -179}, "measured": ["Measured at an unlisted temperature: a = 6.120 Å, b = 5.440 Å and c = 5.614 Å (Nature (London) 217, 541, 1968; COD 1538548). That crystal had deuterium in place of hydrogen. The relaxed volume is 8.0% smaller. In the measured cell, the relaxed fractional coordinates put every atom but H within 0.04 Å of its measured place, and every H within 0.11 Å.", "Measured on HBr (cubic, Fm-3m): density 2.78 g/cm³ (100 K).", "Measured: volume 23.36 Å³/atom (diffraction)."], "structure": {"cell": {"a": 6.11, "b": 5.225, "c": 5.385}, "sites": [["H", "4a", 0, 0.0599, 0], ["Br", "4a", 0, 0.2573, 0.1896]], "relaxed_in": "r²SCAN+rVV10", "before_relaxation": {"source": "a measured one, of the deuterated compound, from the Crystallography Open Database", "space_group": "Cmc2_1", "cell": {"a": 6.12, "b": 5.44, "c": 5.614}, "sites": [["H", "4a", 0, 0.075, 0], ["Br", "4a", 0, 0.25, 0.179]]}}, "notes_on_the_results": {"notes": ["DFT reaches this structure both by itself and after a learned potential has taken the relaxation's first steps. No distortion of lower symmetry was looked for, except any that an order of spins or orbitals brings, so the crystal may be unstable against one.", "Its volume ends 8% smaller than in the measured structure from which it began. The calculation leaves out thermal and zero-point expansion.", "The strongest bonds, judged by their lengths, form separate HBr groups, and the shortest contact between those is H–Br at 2.35 Å. Between atoms other than H it is Br–Br at 3.70 Å.", "The formation energy is relative to H₂ molecules and solid Br₂.", "Another structure of this formula, one from the Materials Project in space group Pnma, is level with the crystal, and has nearly the same volume.", "No moments survive from a start with parallel spins.", "The band gap is direct, at Γ."]}, "run_times": {"relaxation_and_ground_state": ["r²SCAN+rVV10 single point, 2 runs (4 atoms, 108 k-points, spin-polarised): 6 to 7 s each on 4 vCPUs (AMD EPYC).", "r²SCAN+rVV10 relaxation, 5 runs (4 atoms): from 6 s (108 k-points, 2 steps) to 14 s (432 k-points, 5 steps) on 4 vCPUs (AMD EPYC), summing to 49 s.", "r²SCAN+rVV10 single point with band energies, 2 runs (4 atoms, 108 k-points): 6 s (bands at 4 k-points) and 7 s (bands at 123 k-points) on 4 vCPUs (AMD EPYC).", "Together these used 5.0 vCPU-minutes."]}}